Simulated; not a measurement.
{"series": "Core levels after adsorption of W(NtBu)2(NMe2)2 on hydroxylated crystalline oxides", "what_changes": "the oxide", "about": "These values are gathered from the members' own records, and the series may have further members that aren't given here. A pair of members is compared in the methods that have both. The methods disagree on it if two put it in opposite orders, each by more than any stated margin, and it's otherwise too close to tell if one is within that margin. Signs are counted likewise. A percentage is null where the mean size is within the margin. Agreement between methods doesn't show that they're right.", "quantities": [{"quantity": "W 4f7/2 binding energy from the clean face's vacuum level, in eV", "methods_and_checks": ["Plane-wave PAW DFT in VASP 6.6.1, as the difference of total energies with and without a core hole, corrected on a surface for the hole's periodic images. Each functional takes the same structure, which r²SCAN+rVV10 in our DFT code relaxed, mostly from a learned potential's proposal. Each element's binding energies are tied to one measured line, so the functionals' agreement on their size shows little, and it's their changes between members that test them. The runs have a frozen core, and on our test molecules r²SCAN's 2p shifts of Al, Si, P and S were on average 6 to 7% larger than all-electron PySCF's, by up to 0.6 eV, and some metals' were off by as large a share or more. A small shift whose initial- and final-state parts nearly cancel can be off by a larger one. A member with unlike atoms of an element gives the sort that its note names. Unless the quantity names an element, that atom can be of another element from one member to the next, as the one that binds comes first. Outside metals each face has its own zero, its vacuum level, so a change of binding energy between faces includes that of their potentials, and spectra wouldn't show it as it stands. Members can differ in their site and coverage, and their own records have the known errors."], "members": [{"member": "hydroxylated α-Al₂O₃(0001), with 15.3 bridging OH per nm²", "note": "4f7/2 of W in W(NtBu)2(NMe2)2 (which has no bond to the surface), bonded to 4 N; its sort is unchecked against measurements", "r²SCAN": 37.55, "HSE06": 37.72, "PBEsol": 37.23}, {"member": "α-cristobalite SiO₂(101) with 4.9 single silanols per nm²", "note": "4f7/2 of W in W(NtBu)2(NMe2)2 (which has no bond to the surface), bonded to 4 N; its sort is unchecked against measurements", "r²SCAN": 39.02, "HSE06": 39.2, "PBEsol": 38.72}, {"member": "hydroxylated monoclinic HfO₂(-111), with 2.3 terminal OH and 2.3 bridging OH per nm²", "note": "4f7/2 of W in W(NtBu)2(NMe2)2, bonded to 4 N, and to O of the surface; its sort is unchecked against measurements", "r²SCAN": 38.49, "HSE06": 38.64, "PBEsol": 38.21}], "agreement": {"margin": 0.1, "all methods": {"on_each_member's_sign": {"agree": 3, "disagree": 0}, "on_each_pair's_order": {"agree": 3, "disagree": 0}}, "HSE06 against r²SCAN": {"on_each_member's_sign": {"agree": 3, "disagree": 0}, "on_each_pair's_order": {"agree": 3, "disagree": 0}, "mean_difference": 0.167, "mean_absolute_difference_as_percent_of_the_mean_size": 0.4, "mean_absolute_difference_in_changes_between_members_as_percent_of_their_mean_size": 2.0}, "PBEsol against r²SCAN": {"on_each_member's_sign": {"agree": 3, "disagree": 0}, "on_each_pair's_order": {"agree": 3, "disagree": 0}, "mean_difference": -0.3, "mean_absolute_difference_as_percent_of_the_mean_size": 0.8, "mean_absolute_difference_in_changes_between_members_as_percent_of_their_mean_size": 2.7}}}, {"quantity": "shift from free W(NtBu)2(NMe2)2's W bonded to 4 N, in eV", "methods_and_checks": ["Plane-wave PAW DFT in VASP 6.6.1, as the difference of total energies with and without a core hole, corrected on a surface for the hole's periodic images. Each functional takes the same structure, which r²SCAN+rVV10 in our DFT code relaxed, mostly from a learned potential's proposal. Each element's binding energies are tied to one measured line, so the functionals' agreement on their size shows little, and it's their changes between members that test them. The runs have a frozen core, and on our test molecules r²SCAN's 2p shifts of Al, Si, P and S were on average 6 to 7% larger than all-electron PySCF's, by up to 0.6 eV, and some metals' were off by as large a share or more. A small shift whose initial- and final-state parts nearly cancel can be off by a larger one. A member with unlike atoms of an element gives the sort that its note names. Unless the quantity names an element, that atom can be of another element from one member to the next, as the one that binds comes first. Outside metals each face has its own zero, its vacuum level, so a change of binding energy between faces includes that of their potentials, and spectra wouldn't show it as it stands. Members can differ in their site and coverage, and their own records have the known errors."], "members": [{"member": "hydroxylated α-Al₂O₃(0001), with 15.3 bridging OH per nm²", "note": "4f7/2 of W in W(NtBu)2(NMe2)2 (which has no bond to the surface), bonded to 4 N; counted from free W(NtBu)2(NMe2)2's W bonded to 4 N; its sort is unchecked against measurements", "r²SCAN": -0.59, "HSE06": -0.6, "PBEsol": -0.63}, {"member": "α-cristobalite SiO₂(101) with 4.9 single silanols per nm²", "note": "4f7/2 of W in W(NtBu)2(NMe2)2 (which has no bond to the surface), bonded to 4 N; counted from free W(NtBu)2(NMe2)2's W bonded to 4 N; its sort is unchecked against measurements", "r²SCAN": 0.88, "HSE06": 0.89, "PBEsol": 0.86}, {"member": "hydroxylated monoclinic HfO₂(-111), with 2.3 terminal OH and 2.3 bridging OH per nm²", "note": "4f7/2 of W in W(NtBu)2(NMe2)2, bonded to 4 N, and to O of the surface; counted from free W(NtBu)2(NMe2)2's W bonded to 4 N; its sort is unchecked against measurements", "r²SCAN": 0.35, "HSE06": 0.33, "PBEsol": 0.34}], "agreement": {"margin": 0.1, "all methods": {"on_each_member's_sign": {"agree": 3, "disagree": 0}, "on_each_pair's_order": {"agree": 3, "disagree": 0}}, "HSE06 against r²SCAN": {"on_each_member's_sign": {"agree": 3, "disagree": 0}, "on_each_pair's_order": {"agree": 3, "disagree": 0}, "mean_difference": -0.00667, "mean_absolute_difference_as_percent_of_the_mean_size": 2.2, "mean_absolute_difference_in_changes_between_members_as_percent_of_their_mean_size": 2.0}, "PBEsol against r²SCAN": {"on_each_member's_sign": {"agree": 3, "disagree": 0}, "on_each_pair's_order": {"agree": 3, "disagree": 0}, "mean_difference": -0.0233, "mean_absolute_difference_as_percent_of_the_mean_size": 3.8, "mean_absolute_difference_in_changes_between_members_as_percent_of_their_mean_size": 2.0}}}, {"quantity": "N 1s binding energy from the clean face's vacuum level, in eV", "methods_and_checks": ["Plane-wave PAW DFT in VASP 6.6.1, as the difference of total energies with and without a core hole, corrected on a surface for the hole's periodic images. Each functional takes the same structure, which r²SCAN+rVV10 in our DFT code relaxed, mostly from a learned potential's proposal. Each element's binding energies are tied to one measured line, so the functionals' agreement on their size shows little, and it's their changes between members that test them. The runs have a frozen core, and on our test molecules r²SCAN's 2p shifts of Al, Si, P and S were on average 6 to 7% larger than all-electron PySCF's, by up to 0.6 eV, and some metals' were off by as large a share or more. A small shift whose initial- and final-state parts nearly cancel can be off by a larger one. A member with unlike atoms of an element gives the sort that its note names. Unless the quantity names an element, that atom can be of another element from one member to the next, as the one that binds comes first. Outside metals each face has its own zero, its vacuum level, so a change of binding energy between faces includes that of their potentials, and spectra wouldn't show it as it stands. Members can differ in their site and coverage, and their own records have the known errors."], "members": [{"member": "hydroxylated α-Al₂O₃(0001), with 15.3 bridging OH per nm²", "note": "1s of N in W(NtBu)2(NMe2)2 (which has no bond to the surface), bonded to 2 C and W; its sort is unchecked against measurements", "r²SCAN": 402.63, "HSE06": 402.68, "PBEsol": 402.76}, {"member": "α-cristobalite SiO₂(101) with 4.9 single silanols per nm²", "note": "1s of N in W(NtBu)2(NMe2)2 (which has no bond to the surface), bonded to 2 C and W; its sort is unchecked against measurements", "r²SCAN": 404.08, "HSE06": 404.15, "PBEsol": 404.24}, {"member": "hydroxylated monoclinic HfO₂(-111), with 2.3 terminal OH and 2.3 bridging OH per nm²", "note": "1s of N in W(NtBu)2(NMe2)2, bonded to 2 C and W, and to Hf of the surface; its sort is unchecked against measurements", "r²SCAN": 403.01, "HSE06": 403.11, "PBEsol": 403.19}], "agreement": {"margin": 0.1, "all methods": {"on_each_member's_sign": {"agree": 3, "disagree": 0}, "on_each_pair's_order": {"agree": 3, "disagree": 0}}, "HSE06 against r²SCAN": {"on_each_member's_sign": {"agree": 3, "disagree": 0}, "on_each_pair's_order": {"agree": 3, "disagree": 0}, "mean_difference": 0.0733, "mean_absolute_difference_as_percent_of_the_mean_size": 0.0, "mean_absolute_difference_in_changes_between_members_as_percent_of_their_mean_size": 3.4}, "PBEsol against r²SCAN": {"on_each_member's_sign": {"agree": 3, "disagree": 0}, "on_each_pair's_order": {"agree": 3, "disagree": 0}, "mean_difference": 0.157, "mean_absolute_difference_as_percent_of_the_mean_size": 0.0, "mean_absolute_difference_in_changes_between_members_as_percent_of_their_mean_size": 3.4}}}, {"quantity": "shift from free W(NtBu)2(NMe2)2's N bonded to 2 C and W, in eV", "methods_and_checks": ["Plane-wave PAW DFT in VASP 6.6.1, as the difference of total energies with and without a core hole, corrected on a surface for the hole's periodic images. Each functional takes the same structure, which r²SCAN+rVV10 in our DFT code relaxed, mostly from a learned potential's proposal. Each element's binding energies are tied to one measured line, so the functionals' agreement on their size shows little, and it's their changes between members that test them. The runs have a frozen core, and on our test molecules r²SCAN's 2p shifts of Al, Si, P and S were on average 6 to 7% larger than all-electron PySCF's, by up to 0.6 eV, and some metals' were off by as large a share or more. A small shift whose initial- and final-state parts nearly cancel can be off by a larger one. A member with unlike atoms of an element gives the sort that its note names. Unless the quantity names an element, that atom can be of another element from one member to the next, as the one that binds comes first. Outside metals each face has its own zero, its vacuum level, so a change of binding energy between faces includes that of their potentials, and spectra wouldn't show it as it stands. Members can differ in their site and coverage, and their own records have the known errors."], "members": [{"member": "hydroxylated α-Al₂O₃(0001), with 15.3 bridging OH per nm²", "note": "1s of N in W(NtBu)2(NMe2)2 (which has no bond to the surface), bonded to 2 C and W; counted from free W(NtBu)2(NMe2)2's N bonded to 2 C and W; its sort is unchecked against measurements", "r²SCAN": -0.69, "HSE06": -0.71, "PBEsol": -0.73}, {"member": "α-cristobalite SiO₂(101) with 4.9 single silanols per nm²", "note": "1s of N in W(NtBu)2(NMe2)2 (which has no bond to the surface), bonded to 2 C and W; counted from free W(NtBu)2(NMe2)2's N bonded to 2 C and W; its sort is unchecked against measurements", "r²SCAN": 0.76, "HSE06": 0.77, "PBEsol": 0.74}, {"member": "hydroxylated monoclinic HfO₂(-111), with 2.3 terminal OH and 2.3 bridging OH per nm²", "note": "1s of N in W(NtBu)2(NMe2)2, bonded to 2 C and W, and to Hf of the surface; counted from free W(NtBu)2(NMe2)2's N bonded to 2 C and W; its sort is unchecked against measurements", "r²SCAN": -0.31, "HSE06": -0.28, "PBEsol": -0.31}], "agreement": {"margin": 0.1, "all methods": {"on_each_member's_sign": {"agree": 3, "disagree": 0}, "on_each_pair's_order": {"agree": 3, "disagree": 0}}, "HSE06 against r²SCAN": {"on_each_member's_sign": {"agree": 3, "disagree": 0}, "on_each_pair's_order": {"agree": 3, "disagree": 0}, "mean_difference": 0.00667, "mean_absolute_difference_as_percent_of_the_mean_size": 3.4, "mean_absolute_difference_in_changes_between_members_as_percent_of_their_mean_size": 3.4}, "PBEsol against r²SCAN": {"on_each_member's_sign": {"agree": 3, "disagree": 0}, "on_each_pair's_order": {"agree": 3, "disagree": 0}, "mean_difference": -0.02, "mean_absolute_difference_as_percent_of_the_mean_size": 3.4, "mean_absolute_difference_in_changes_between_members_as_percent_of_their_mean_size": 2.8}}}, {"quantity": "C 1s binding energy from the clean face's vacuum level, in eV", "methods_and_checks": ["Plane-wave PAW DFT in VASP 6.6.1, as the difference of total energies with and without a core hole, corrected on a surface for the hole's periodic images. Each functional takes the same structure, which r²SCAN+rVV10 in our DFT code relaxed, mostly from a learned potential's proposal. Each element's binding energies are tied to one measured line, so the functionals' agreement on their size shows little, and it's their changes between members that test them. The runs have a frozen core, and on our test molecules r²SCAN's 2p shifts of Al, Si, P and S were on average 6 to 7% larger than all-electron PySCF's, by up to 0.6 eV, and some metals' were off by as large a share or more. A small shift whose initial- and final-state parts nearly cancel can be off by a larger one. A member with unlike atoms of an element gives the sort that its note names. Unless the quantity names an element, that atom can be of another element from one member to the next, as the one that binds comes first. Outside metals each face has its own zero, its vacuum level, so a change of binding energy between faces includes that of their potentials, and spectra wouldn't show it as it stands. Members can differ in their site and coverage, and their own records have the known errors."], "members": [{"member": "hydroxylated α-Al₂O₃(0001), with 15.3 bridging OH per nm²", "note": "1s of C in W(NtBu)2(NMe2)2 (which has no bond to the surface), bonded to 3 H and N; its sort is unchecked against measurements", "r²SCAN": 289.98, "HSE06": 290.0, "PBEsol": 289.9}, {"member": "α-cristobalite SiO₂(101) with 4.9 single silanols per nm²", "note": "1s of C in W(NtBu)2(NMe2)2 (which has no bond to the surface), bonded to 3 H and N; its sort is unchecked against measurements", "r²SCAN": 291.27, "HSE06": 291.3, "PBEsol": 291.2}, {"member": "hydroxylated monoclinic HfO₂(-111), with 2.3 terminal OH and 2.3 bridging OH per nm²", "note": "1s of C in W(NtBu)2(NMe2)2, bonded to 3 H and N; its sort is unchecked against measurements", "r²SCAN": 289.86, "HSE06": 289.88, "PBEsol": 289.81}], "agreement": {"margin": 0.1, "all methods": {"on_each_member's_sign": {"agree": 3, "disagree": 0}, "on_each_pair's_order": {"agree": 2, "disagree": 0, "too_close_to_tell": 1}}, "HSE06 against r²SCAN": {"on_each_member's_sign": {"agree": 3, "disagree": 0}, "on_each_pair's_order": {"agree": 3, "disagree": 0}, "mean_difference": 0.0233, "mean_absolute_difference_as_percent_of_the_mean_size": 0.0, "mean_absolute_difference_in_changes_between_members_as_percent_of_their_mean_size": 0.7}, "PBEsol against r²SCAN": {"on_each_member's_sign": {"agree": 3, "disagree": 0}, "on_each_pair's_order": {"agree": 2, "disagree": 0, "too_close_to_tell": 1}, "mean_difference": -0.0667, "mean_absolute_difference_as_percent_of_the_mean_size": 0.0, "mean_absolute_difference_in_changes_between_members_as_percent_of_their_mean_size": 2.1}}}, {"quantity": "shift from free W(NtBu)2(NMe2)2's C bonded to 3 H and N, in eV", "methods_and_checks": ["Plane-wave PAW DFT in VASP 6.6.1, as the difference of total energies with and without a core hole, corrected on a surface for the hole's periodic images. Each functional takes the same structure, which r²SCAN+rVV10 in our DFT code relaxed, mostly from a learned potential's proposal. Each element's binding energies are tied to one measured line, so the functionals' agreement on their size shows little, and it's their changes between members that test them. The runs have a frozen core, and on our test molecules r²SCAN's 2p shifts of Al, Si, P and S were on average 6 to 7% larger than all-electron PySCF's, by up to 0.6 eV, and some metals' were off by as large a share or more. A small shift whose initial- and final-state parts nearly cancel can be off by a larger one. A member with unlike atoms of an element gives the sort that its note names. Unless the quantity names an element, that atom can be of another element from one member to the next, as the one that binds comes first. Outside metals each face has its own zero, its vacuum level, so a change of binding energy between faces includes that of their potentials, and spectra wouldn't show it as it stands. Members can differ in their site and coverage, and their own records have the known errors."], "members": [{"member": "hydroxylated α-Al₂O₃(0001), with 15.3 bridging OH per nm²", "note": "1s of C in W(NtBu)2(NMe2)2 (which has no bond to the surface), bonded to 3 H and N; counted from free W(NtBu)2(NMe2)2's C bonded to 3 H and N; its sort is unchecked against measurements", "r²SCAN": -0.89, "HSE06": -0.89, "PBEsol": -0.94}, {"member": "α-cristobalite SiO₂(101) with 4.9 single silanols per nm²", "note": "1s of C in W(NtBu)2(NMe2)2 (which has no bond to the surface), bonded to 3 H and N; counted from free W(NtBu)2(NMe2)2's C bonded to 3 H and N; its sort is unchecked against measurements", "r²SCAN": 0.4, "HSE06": 0.41, "PBEsol": 0.37}, {"member": "hydroxylated monoclinic HfO₂(-111), with 2.3 terminal OH and 2.3 bridging OH per nm²", "note": "1s of C in W(NtBu)2(NMe2)2, bonded to 3 H and N; counted from free W(NtBu)2(NMe2)2's C bonded to 3 H and N; its sort is unchecked against measurements", "r²SCAN": -1.01, "HSE06": -1.01, "PBEsol": -1.02}], "agreement": {"margin": 0.1, "all methods": {"on_each_member's_sign": {"agree": 3, "disagree": 0}, "on_each_pair's_order": {"agree": 2, "disagree": 0, "too_close_to_tell": 1}}, "HSE06 against r²SCAN": {"on_each_member's_sign": {"agree": 3, "disagree": 0}, "on_each_pair's_order": {"agree": 3, "disagree": 0}, "mean_difference": 0.00333, "mean_absolute_difference_as_percent_of_the_mean_size": 0.4, "mean_absolute_difference_in_changes_between_members_as_percent_of_their_mean_size": 0.7}, "PBEsol against r²SCAN": {"on_each_member's_sign": {"agree": 3, "disagree": 0}, "on_each_pair's_order": {"agree": 2, "disagree": 0, "too_close_to_tell": 1}, "mean_difference": -0.03, "mean_absolute_difference_as_percent_of_the_mean_size": 3.9, "mean_absolute_difference_in_changes_between_members_as_percent_of_their_mean_size": 2.8}}}, {"quantity": "shift from free W(NtBu)2(NMe2)2's N bonded to C and W, in eV", "methods_and_checks": ["Plane-wave PAW DFT in VASP 6.6.1, as the difference of total energies with and without a core hole, corrected on a surface for the hole's periodic images. Each functional takes the same structure, which r²SCAN+rVV10 in our DFT code relaxed, mostly from a learned potential's proposal. Each element's binding energies are tied to one measured line, so the functionals' agreement on their size shows little, and it's their changes between members that test them. The runs have a frozen core, and on our test molecules r²SCAN's 2p shifts of Al, Si, P and S were on average 6 to 7% larger than all-electron PySCF's, by up to 0.6 eV, and some metals' were off by as large a share or more. A small shift whose initial- and final-state parts nearly cancel can be off by a larger one. A member with unlike atoms of an element gives the sort that its note names. Unless the quantity names an element, that atom can be of another element from one member to the next, as the one that binds comes first. Outside metals each face has its own zero, its vacuum level, so a change of binding energy between faces includes that of their potentials, and spectra wouldn't show it as it stands. Members can differ in their site and coverage, and their own records have the known errors."], "members": [{"member": "hydroxylated α-Al₂O₃(0001), with 15.3 bridging OH per nm²", "note": "1s of N in W(NtBu)2(NMe2)2 (which has no bond to the surface), bonded to C and W; counted from free W(NtBu)2(NMe2)2's N bonded to C and W; its sort is unchecked against measurements", "r²SCAN": -0.62, "HSE06": -0.61, "PBEsol": -0.66}, {"member": "α-cristobalite SiO₂(101) with 4.9 single silanols per nm²", "note": "1s of N in W(NtBu)2(NMe2)2 (which has no bond to the surface), bonded to C and W; counted from free W(NtBu)2(NMe2)2's N bonded to C and W; its sort is unchecked against measurements", "r²SCAN": 0.9, "HSE06": 0.92, "PBEsol": 0.86}, {"member": "hydroxylated monoclinic HfO₂(-111), with 2.3 terminal OH and 2.3 bridging OH per nm²", "note": "1s of N in W(NtBu)2(NMe2)2, bonded to C and W; counted from free W(NtBu)2(NMe2)2's N bonded to C and W; its sort is unchecked against measurements", "r²SCAN": 0.22, "HSE06": 0.24, "PBEsol": 0.19}], "agreement": {"margin": 0.1, "all methods": {"on_each_member's_sign": {"agree": 3, "disagree": 0}, "on_each_pair's_order": {"agree": 3, "disagree": 0}}, "HSE06 against r²SCAN": {"on_each_member's_sign": {"agree": 3, "disagree": 0}, "on_each_pair's_order": {"agree": 3, "disagree": 0}, "mean_difference": 0.0167, "mean_absolute_difference_as_percent_of_the_mean_size": 2.9, "mean_absolute_difference_in_changes_between_members_as_percent_of_their_mean_size": 0.7}, "PBEsol against r²SCAN": {"on_each_member's_sign": {"agree": 3, "disagree": 0}, "on_each_pair's_order": {"agree": 3, "disagree": 0}, "mean_difference": -0.0367, "mean_absolute_difference_as_percent_of_the_mean_size": 6.3, "mean_absolute_difference_in_changes_between_members_as_percent_of_their_mean_size": 0.7}}}, {"quantity": "shift from free W(NtBu)2(NMe2)2's C bonded to N and 3 C, in eV", "methods_and_checks": ["Plane-wave PAW DFT in VASP 6.6.1, as the difference of total energies with and without a core hole, corrected on a surface for the hole's periodic images. Each functional takes the same structure, which r²SCAN+rVV10 in our DFT code relaxed, mostly from a learned potential's proposal. Each element's binding energies are tied to one measured line, so the functionals' agreement on their size shows little, and it's their changes between members that test them. The runs have a frozen core, and on our test molecules r²SCAN's 2p shifts of Al, Si, P and S were on average 6 to 7% larger than all-electron PySCF's, by up to 0.6 eV, and some metals' were off by as large a share or more. A small shift whose initial- and final-state parts nearly cancel can be off by a larger one. A member with unlike atoms of an element gives the sort that its note names. Unless the quantity names an element, that atom can be of another element from one member to the next, as the one that binds comes first. Outside metals each face has its own zero, its vacuum level, so a change of binding energy between faces includes that of their potentials, and spectra wouldn't show it as it stands. Members can differ in their site and coverage, and their own records have the known errors."], "members": [{"member": "hydroxylated α-Al₂O₃(0001), with 15.3 bridging OH per nm²", "note": "1s of C in W(NtBu)2(NMe2)2 (which has no bond to the surface), bonded to N and 3 C; counted from free W(NtBu)2(NMe2)2's C bonded to N and 3 C; its sort is unchecked against measurements", "r²SCAN": -0.64, "HSE06": -0.65, "PBEsol": -0.68}, {"member": "α-cristobalite SiO₂(101) with 4.9 single silanols per nm²", "note": "1s of C in W(NtBu)2(NMe2)2 (which has no bond to the surface), bonded to N and 3 C; counted from free W(NtBu)2(NMe2)2's C bonded to N and 3 C; its sort is unchecked against measurements", "r²SCAN": 0.52, "HSE06": 0.52, "PBEsol": 0.49}, {"member": "hydroxylated monoclinic HfO₂(-111), with 2.3 terminal OH and 2.3 bridging OH per nm²", "note": "1s of C in W(NtBu)2(NMe2)2, bonded to N and 3 C; counted from free W(NtBu)2(NMe2)2's C bonded to N and 3 C; its sort is unchecked against measurements", "r²SCAN": 0.1, "HSE06": 0.1, "PBEsol": 0.07}], "agreement": {"margin": 0.1, "all methods": {"on_each_member's_sign": {"agree": 2, "disagree": 0, "too_close_to_tell": 1}, "on_each_pair's_order": {"agree": 3, "disagree": 0}}, "HSE06 against r²SCAN": {"on_each_member's_sign": {"agree": 2, "disagree": 0, "too_close_to_tell": 1}, "on_each_pair's_order": {"agree": 3, "disagree": 0}, "mean_difference": -0.00333, "mean_absolute_difference_as_percent_of_the_mean_size": 0.8, "mean_absolute_difference_in_changes_between_members_as_percent_of_their_mean_size": 0.9}, "PBEsol against r²SCAN": {"on_each_member's_sign": {"agree": 2, "disagree": 0, "too_close_to_tell": 1}, "on_each_pair's_order": {"agree": 3, "disagree": 0}, "mean_difference": -0.0333, "mean_absolute_difference_as_percent_of_the_mean_size": 7.9, "mean_absolute_difference_in_changes_between_members_as_percent_of_their_mean_size": 0.9}}}, {"quantity": "shift from free W(NtBu)2(NMe2)2's C bonded to 3 H and C, in eV", "methods_and_checks": ["Plane-wave PAW DFT in VASP 6.6.1, as the difference of total energies with and without a core hole, corrected on a surface for the hole's periodic images. Each functional takes the same structure, which r²SCAN+rVV10 in our DFT code relaxed, mostly from a learned potential's proposal. Each element's binding energies are tied to one measured line, so the functionals' agreement on their size shows little, and it's their changes between members that test them. The runs have a frozen core, and on our test molecules r²SCAN's 2p shifts of Al, Si, P and S were on average 6 to 7% larger than all-electron PySCF's, by up to 0.6 eV, and some metals' were off by as large a share or more. A small shift whose initial- and final-state parts nearly cancel can be off by a larger one. A member with unlike atoms of an element gives the sort that its note names. Unless the quantity names an element, that atom can be of another element from one member to the next, as the one that binds comes first. Outside metals each face has its own zero, its vacuum level, so a change of binding energy between faces includes that of their potentials, and spectra wouldn't show it as it stands. Members can differ in their site and coverage, and their own records have the known errors."], "members": [{"member": "hydroxylated α-Al₂O₃(0001), with 15.3 bridging OH per nm²", "note": "1s of C in W(NtBu)2(NMe2)2 (which has no bond to the surface), bonded to 3 H and C; counted from free W(NtBu)2(NMe2)2's C bonded to 3 H and C; its sort is unchecked against measurements", "r²SCAN": -0.76, "HSE06": -0.76, "PBEsol": -0.8}, {"member": "α-cristobalite SiO₂(101) with 4.9 single silanols per nm²", "note": "1s of C in W(NtBu)2(NMe2)2 (which has no bond to the surface), bonded to 3 H and C; counted from free W(NtBu)2(NMe2)2's C bonded to 3 H and C; its sort is unchecked against measurements", "r²SCAN": 0.54, "HSE06": 0.55, "PBEsol": 0.52}, {"member": "hydroxylated monoclinic HfO₂(-111), with 2.3 terminal OH and 2.3 bridging OH per nm²", "note": "1s of C in W(NtBu)2(NMe2)2, bonded to 3 H and C; counted from free W(NtBu)2(NMe2)2's C bonded to 3 H and C; its sort is unchecked against measurements", "r²SCAN": 0.11, "HSE06": 0.11, "PBEsol": 0.08}], "agreement": {"margin": 0.1, "all methods": {"on_each_member's_sign": {"agree": 2, "disagree": 0, "too_close_to_tell": 1}, "on_each_pair's_order": {"agree": 3, "disagree": 0}}, "HSE06 against r²SCAN": {"on_each_member's_sign": {"agree": 3, "disagree": 0}, "on_each_pair's_order": {"agree": 3, "disagree": 0}, "mean_difference": 0.00333, "mean_absolute_difference_as_percent_of_the_mean_size": 0.7, "mean_absolute_difference_in_changes_between_members_as_percent_of_their_mean_size": 0.8}, "PBEsol against r²SCAN": {"on_each_member's_sign": {"agree": 2, "disagree": 0, "too_close_to_tell": 1}, "on_each_pair's_order": {"agree": 3, "disagree": 0}, "mean_difference": -0.03, "mean_absolute_difference_as_percent_of_the_mean_size": 6.4, "mean_absolute_difference_in_changes_between_members_as_percent_of_their_mean_size": 1.5}}}]}